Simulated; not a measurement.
{"formula": "Ag2InF6", "space_group": "P4_2/mnm", "property": "magnetocrystalline anisotropy and orbital moments", "method": {"name": "r²SCAN with spin–orbit coupling, by second variation with a local stand-in for r²SCAN's exchange–correlation kernel in the spins' response", "program": "dft", "known_error": "On 20 ferromagnetic metals in our tests, given their measured structures and orders, it had the measured easy direction for 15 and the anisotropy constant within a factor of two for 10, but another order can reverse its sign."}, "notes": ["These values belong to the calculated collinear order, which may well not be the real one, and another order would have others.", "The finest k-mesh has 1,152 points, with 152 empty bands and a smearing of 0.1 eV.", "An element's sites are numbered as they come in the structure.", "The remaining notes are on the crystal's structure and ground state.", "Without a U, r²SCAN can turn an insulating oxide or halide with moments into a metal.", "r²SCAN can give a metal moments that are too large, or that the real one lacks, and can choose the wrong order."], "values": {"anisotropy_constant_MJ_per_m3": null}, "structure": {"cell": {"a": 5.043, "c": 10.711}, "sites": [["Ag", "4e", 0, 0, 0.3343], ["In", "2a", 0, 0, 0], ["F", "4f", 0.2874, 0.2874, 0], ["F", "8j", 0.308, 0.308, 0.3498]], "relaxed_in": "r²SCAN", "starting_structure": "a calculated one from the Alexandria database"}, "ground_state": {"method": "r²SCAN", "program": "dft", "energy_above_hull_meV_per_atom": 27, "magnetic_order": "ferromagnetic"}, "notes_on_the_results": {"notes": ["None of the figures below is given as a value, since it is an oxide or a halide that comes out as a metal, which is often false and then spoils the anisotropy.", "Spin–orbit coupling is added to the collinear state by second variation. In r²SCAN the spin moments within atomic spheres are Ag 0.33, F1 0.03, F2 0.06 μB. The net spin moment gives μ₀M = 0.09 T.", "The spins come out lying in the plane at right angles to c. Along c they cost 0.265 meV per magnetic atom more, so K = −0.62 MJ/m³.", "Orbital moments within atomic spheres, in second variation, with the spins along c and then along a, and positive where parallel to the atom's spin: Ag 0.106 and 0.074; F2 −0.004 and −0.003 μB."]}, "run_times": {"this_property": ["r²SCAN single point with force-theorem magnetic anisotropy, 2 runs (18 atoms, 144 k-points, spin-polarised): 45 s and 1.7 min (1,152-point k-mesh for the non-self-consistent bands) on 16 vCPUs (AMD EPYC).", "pymatgen, Ewald sums of magnetic dipoles: 2 s on 4 vCPUs (AMD EPYC).", "Together these used 40 vCPU-minutes."]}}